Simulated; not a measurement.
{"formula": "AlOCl", "space_group": "Pmmn", "property": "relaxed structure and ground state", "method": {"name": "LDA", "program": "dft", "in_general": "The crystal is relaxed with density functional theory in a plane-wave PAW code, using LDA, the local density approximation, with spin. DFT starts from a learned potential's guess (PET-MAD or PET-OMat) where that lies near the starting structure, and from the starting structure too where the guess goes far. A few collinear magnetic orders are tried wherever a moment survives, and the relaxation keeps the starting symmetry unless such an order lowers it. All this is at 0 K, for perfectly ordered crystals, without zero-point energy, spin–orbit coupling, a Hubbard U or long-range dispersion forces.", "caveats": ["Its PAW files were made for PBE, and in tests two programs' LDA formation energies typically differed by 0.01 eV per atom, and by 0.02 in oxides."]}, "structure": {"origin_choice": 2, "cell": {"a": 3.112, "b": 3.597, "c": 7.64}, "sites": [["Al", "2a", 0.25, 0.25, 0.1069], ["O", "2b", 0.25, 0.75, 0.0502], ["Cl", "2b", 0.25, 0.75, 0.6752]], "relaxed_in": "LDA", "starting_structure": "a calculated one from the Materials Project", "before_relaxation": {"space_group": "Pmmn", "origin_choice": 2, "cell": {"a": 3.141, "b": 3.619, "c": 7.926}, "sites": [["Al", "2a", 0.25, 0.25, 0.1036], ["O", "2b", 0.25, 0.75, 0.0486], ["Cl", "2b", 0.25, 0.75, 0.6856]]}}, "values": {"volume_Å3_per_atom": 14.25, "density_g_per_cm3": 3.05, "formation_energy_eV_per_atom": -2.686, "band_gap_eV": 5.77, "least_direct_gap_eV": 5.99, "magnetic_order": "none"}, "notes_on_the_results": {"notes": ["Relaxed AlOCl: space group Pmmn, 6 atoms in the primitive cell, 14.25 Å³ per atom, 3.05 g/cm³", "Neighbours: Al has 4 O (2 at 1.85 and 2 at 1.97 Å) and 2 Cl at 2.28 Å [AlO₄Cl₂ octahedron, angles 82 to 105°]. O has 4 Al (2 at 1.85 and 2 at 1.97 Å). Cl has 2 Al at 2.28 Å (86° apart). The shortest Al–Al distance is 2.89 Å.", "The strongest bonds, judged by their lengths, form layers, and the shortest contact between those is Cl–Cl at 3.58 Å.", "Formation energy: −2.686 eV per atom, from fcc Al (space group Fm-3m), O₂ molecules and Cl₂ molecules.", "Magnetism: no moments survive from a start with parallel spins.", "Band gap (LDA): 5.77 eV, indirect, from a point near k = (0.41, 0, 0.5) to Γ. The least direct gap is 5.99 eV, at Γ. Here k is in the reciprocal axes of the conventional cell."]}, "run_times": {"this_calculation": ["LDA single point (6 atoms, 100 k-points, spin-polarised): 10 s on 4 vCPUs (Intel Xeon).", "LDA relaxation, 2 runs (6 atoms): 15 s (432 k-points, 2 steps) and 17 s (100 k-points, 8 steps) on 4 vCPUs (Intel Xeon).", "LDA single point with band energies, 2 runs (6 atoms, 120 k-points): 6 s (bands at 16 k-points) and 7 s (bands at 134 k-points) on 4 vCPUs (Intel Xeon).", "Together these used 3.7 vCPU-minutes."]}}